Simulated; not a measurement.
{"material": "amorphous As₄₁Ge₂₄Te₂₇Se₈", "nominal_atomic_percent": {"As": 41.0, "Ge": 24.0, "Se": 8.0, "Te": 27.0}, "how_its_cells_were_made": "A learned potential (a NEP) cooled 6 melts of about 100 atoms (starting temperature 1200 K) at 0.7 K/ps, under 0.3 GPa, and another, PET-MAD, annealed them. VASP, in r²SCAN+rVV10 without spin, then relaxed each glass's atoms and volume at 0 K. The melts were cooled under a load, which was chosen to bring six trial glasses near their measured densities. So fast a quench leaves more disorder than a real glass has, and the composition may really crystallise or unmix.", "cell": "Number 4 of 6. One cell's values scatter about the glass's.", "atoms_in_the_cell": {"As": 42, "Ge": 25, "Se": 8, "Te": 28}, "structure": {"method": "A learned potential's quench, last relaxed in r²SCAN+rVV10 by our DFT code.", "cubic_cell_side_angstrom": 14.557, "positions_angstrom": {"As": [[8.26, 13.14, 9.25], [9.24, 3.9, 12.8], [6.05, 0.19, 0.41], [9.01, 6.29, 9.01], [13.03, 2.48, 6.66], [3.81, 8.78, 9.22], [12.22, 7.08, 1.14], [1.85, 9.68, 3.89], [10.25, 8.54, 1.33], [1.32, 5.7, 10.34], [12.43, 10.73, 2.67], [2.84, 7.98, 13.27], [3.03, 5.8, 12.06], [9.71, 1.45, 5.63], [7.02, 4.05, 6.41], [6.98, 12.88, 7.12], [9.04, 14.18, 12.62], [5.14, 13.89, 2.51], [5.14, 11.38, 2.32], [0.96, 1.96, 9.7], [5.71, 5.01, 4.44], [12.1, 8.21, 4.89], [12.21, 4.32, 9.66], [9.33, 10.15, 7.45], [9.41, 12.56, 7.09], [13.85, 11.35, 4.66], [2.88, 11.15, 5.61], [5.16, 10.72, 4.73], [2.32, 2.05, 7.65], [12.27, 6.79, 10.28], [9.48, 3.94, 5.94], [3.49, 11.99, 8.74], [3.01, 10.57, 10.79], [5.67, 14.12, 11.18], [13.47, 8.42, 2.82], [10.94, 0.47, 13.91], [3.92, 14.3, 9.48], [4.28, 6.68, 5.75], [2.94, 13.53, 4.9], [1.7, 14.28, 10.51], [1.24, 13.61, 3.06], [1.14, 12.85, 8.52]], "Ge": [[1.52, 7.89, 9.17], [14.09, 6.25, 11.9], [8.63, 5.84, 11.38], [6.27, 2.07, 7.91], [3.67, 6.79, 0.77], [8.04, 13.42, 0.22], [1.5, 14.46, 6.68], [4.63, 6.91, 10.61], [4.08, 8.55, 4.08], [9.76, 1.68, 3.11], [7.99, 10.9, 0.22], [14.14, 10.48, 7.11], [3.55, 3.7, 2.01], [9.91, 8.44, 3.78], [10.93, 12.07, 10.59], [10.01, 4.15, 8.44], [11.51, 3.45, 11.86], [14.08, 0.65, 5.47], [9.02, 5.35, 2.5], [11.99, 12.7, 13.87], [6.87, 5.91, 7.98], [11.48, 5.2, 2.61], [4.94, 13.27, 13.35], [2.97, 14.31, 1.48], [8.22, 1.9, 11.83]], "Se": [[13.64, 11.91, 0.89], [5.05, 5.03, 9.19], [2.62, 13.3, 13.87], [4.17, 3.14, 4.26], [5.22, 8.06, 2.07], [11.96, 1.12, 11.77], [2.76, 1.97, 0.59], [8.35, 6.71, 4.36]], "Te": [[10.65, 7.18, 12.3], [12.38, 5.64, 4.99], [11.77, 10.09, 8.7], [6.27, 8.06, 6.76], [0.77, 1.62, 3.42], [7.8, 10.63, 9.76], [8.98, 10.68, 4.48], [12.3, 13.36, 5.24], [0.7, 3.84, 6.66], [0.32, 7.96, 13.8], [2.59, 10.81, 1.69], [0.55, 7.93, 6.76], [9.6, 13.75, 2.33], [13.37, 12.64, 11.67], [7.75, 3.1, 2.24], [13.49, 4.2, 13.36], [8.82, 1.85, 9.16], [13.23, 1.0, 8.81], [12.04, 2.69, 2.3], [7.15, 0.63, 5.72], [5.27, 4.75, 0.32], [1.79, 5.64, 2.19], [5.64, 2.09, 11.82], [0.44, 9.92, 10.4], [10.35, 10.82, 13.09], [6.71, 7.5, 12.06], [8.37, 6.94, 0.56], [5.8, 10.8, 13.22]]}}, "density": {"method": "The volume that VASP's r²SCAN+rVV10 gave after the learned potential's quench.", "known_error": "It was about 4% under the measured density in 32 chalcogenide glasses and films.", "g_per_cm3": 4.93}, "thermal_conductivity": {"method": "Calculated by the harmonic theory of Allen and Feldman, in r²SCAN+rVV10 without spin, by our plane-wave PAW DFT code. That relaxed the cell's atoms again at its volume, to 0.003 eV/Å, and found its force constants by perturbation theory, at 300 eV and Γ. They were interpolated to 4×4×4 wavevectors, with the long-ranged forces of the Born charges. A mode's diffusivity sums its couplings to the others by the heat flux, and we gave that sum's delta function a Gaussian's standard deviation of 0.4 meV, which is four spacings of the lower half of the modes. The modes have Bose–Einstein statistics, and the structure is frozen at every temperature. Anharmonicity, the long free paths of sound waves, any electrons' heat and a film's interfaces are left out.", "known_error": "It usually reads low, and it failed its check on changes. For about 35 chalcogenide glasses and films at room temperature, it gave a median of about 0.75 of the measured value, and 0.6 to 1.15 for eight in ten. Most bulk selenides read about 0.7, as did Ge₂Sb₂Te₅, the best-measured film, while one laboratory's films and two Te-rich glasses mostly read high. It followed the changes among bulk Ge–Ga–Se glasses, but among like tellurides it did worse than assuming none. Other temperatures are unchecked, and many such glasses soften or crystallise below 600 K.", "at_300_k_w_per_m_k": 0.139, "along_x_y_and_z_at_300_k_w_per_m_k": [0.118, 0.155, 0.144], "by_temperature_w_per_m_k": {"100 K": 0.127, "150 K": 0.134, "200 K": 0.137, "250 K": 0.138, "300 K": 0.139, "400 K": 0.14, "500 K": 0.14, "600 K": 0.141}}, "dielectric_response": {"method": "Perturbation theory in r²SCAN+rVV10 by our DFT code, on one shifted k-point, with the ions' part from the harmonic modes at Γ. One soft mode can dominate that part in a cell.", "known_error": "These weren't checked against measurements, and defect levels in a quenched cell's gap can inflate them. In 99 chalcogenide cells the electronic constant was a median 6% above that of a method in VASP, and the static one 9%. In this cell, the program warned that the k-points may be too few for this response.", "electronic_dielectric_constant": 12.5, "static_dielectric_constant": 17.3, "mean_born_charges_e": {"As": 0.0, "Ge": 1.86, "Se": -1.67, "Te": -1.18}}, "run_times": ["r²SCAN+rVV10 relaxation, perturbation theory with a field and Allen–Feldman sums in our DFT code (103 atoms): 1,198 s on 16 vCPUs (AMD EPYC)."]}